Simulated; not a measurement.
{"formula": "C22H19CuN3O5S", "space_group": "P1", "property": "refractive index and optical absorption", "method": {"name": "r²SCAN+rVV10 by independent particles, moved to HSE06's gap, without excitons, local fields, phonons or spin–orbit coupling", "program": "dft", "known_error": "We have no test on magnets, and in our tests on 54 other crystals with direct gaps over 1.2 eV, it missed the refractive index measured below the gap by 3% on average."}, "notes": ["In a magnet one shift for all transitions is crude, and those within an ion's own shell, which colour many such crystals, are missing. Local fields, which are strong in a molecule or a molecular ion, would lower the index most along its bonds, and can halve the birefringence, though they hardly changed a carbonate's.", "The onsets share the error of HSE06's gap. In our tests on nine magnetic oxides of copper, HSE06's gap was always wider than the measured one, by 1.4 eV on average.", "The remaining notes are on the crystal's structure and ground state.", "r²SCAN binds monovalent Cu in oxides too weakly against divalent Cu and the metal, by about 0.1 eV for each Cu atom in our test against measurement. So it makes Cu₂O unstable against CuO and Cu, though the real one is stable.", "Without a U, the gap in r²SCAN+rVV10 of a compound with moments on an open d shell can be several times too narrow.", "r²SCAN+rVV10 can choose the wrong magnetic order, or give one to a crystal that really has none."], "caution": "The crystal's structure or ground state is in some doubt; see the notes after the results.", "structure": {"cell": {"a": 6.164, "b": 8.993, "c": 10.163, "alpha": 107.78, "beta": 105.27, "gamma": 103.92}, "sites": [["N", "1a", 0.0017, 0.0026, -0.0023], ["N", "1a", 0.088, 0.7693, 0.7492], ["N", "1a", 0.7427, 0.8075, 0.5596], ["H", "1a", 0.0937, 0.386, -0.0068], ["H", "1a", 0.206, 0.4291, 0.3565], ["H", "1a", 0.309, 0.1833, 0.871], ["H", "1a", 0.2737, 0.1873, 0.6468], ["H", "1a", 0.2924, 0.8214, 0.964], ["H", "1a", 0.3153, 0.3128, 0.0773], ["H", "1a", 0.3512, 0.7759, 0.2439], ["H", "1a", 0.4505, 0.4954, 0.6233], ["H", "1a", 0.4488, 0.0958, 0.1855], ["H", "1a", 0.4797, 0.9086, 0.5208], ["H", "1a", 0.5309, 0.6444, 0.8916], ["H", "1a", 0.5659, 0.5994, 0.1344], ["H", "1a", 0.6814, 0.3591, 0.7937], ["H", "1a", 0.7734, 0.2661, 0.4289], ["H", "1a", 0.8337, 0.4675, 0.707], ["H", "1a", 0.8852, 0.288, 0.7204], ["H", "1a", 0.8786, 0.4643, 0.1774], ["H", "1a", 0.965, 0.2201, 0.1382], ["H", "1a", 0.9463, 0.017, 0.4018], ["Cu", "1a", 0.8753, 0.901, 0.7807], ["C", "1a", 0.0424, 0.6883, 0.6032], ["C", "1a", 0.1063, 0.5066, 0.3946], ["C", "1a", 0.1288, 0.0702, 0.4092], ["C", "1a", 0.1393, 0.2748, 0.9915], ["C", "1a", 0.1682, 0.5871, 0.5509], ["C", "1a", 0.1782, 0.0449, 0.2797], ["C", "1a", 0.2592, 0.7534, 0.8486], ["C", "1a", 0.3132, 0.1662, 0.5461], ["C", "1a", 0.3484, 0.5717, 0.6586], ["C", "1a", 0.392, 0.6532, 0.8065], ["C", "1a", 0.4105, 0.1157, 0.2864], ["C", "1a", 0.4958, 0.7543, 0.3139], ["C", "1a", 0.5475, 0.2382, 0.5555], ["C", "1a", 0.5662, 0.8293, 0.4686], ["C", "1a", 0.5926, 0.2113, 0.4238], ["C", "1a", 0.6126, 0.6553, 0.2533], ["C", "1a", 0.7036, 0.1251, 0.9187], ["C", "1a", 0.7465, 0.3438, 0.7023], ["C", "1a", 0.7981, 0.6285, 0.3473], ["C", "1a", 0.8563, 0.7087, 0.501], ["C", "1a", 0.9284, 0.5264, 0.2963], ["C", "1a", 0.9536, 0.1591, 0.0244], ["O", "1a", 0.1447, 0.1888, 0.8502], ["O", "1a", 0.5909, 0.2177, 0.9552], ["O", "1a", 0.6308, 1.0034, 0.793], ["O", "1a", 0.7224, 0.9207, 0.1294], ["O", "1a", 0.9672, 0.7531, 0.0569], ["S", "1a", 0.9436, 0.9163, 0.1053]], "relaxed_in": "r²SCAN+rVV10", "starting_structure": "a measured one from the Crystallography Open Database"}, "values": {"refractive_index_at_long_wavelengths": 1.8, "electronic_permittivity": 3.24, "refractive_index_at_589_nm": 1.85, "refractive_index_at_589_nm_by_polarisation": {"at 39° from b": 1.61, "at 39° from a": 1.92, "at 44° from c": 2.0}, "birefringence_at_long_wavelengths": 0.332, "birefringence_at_589_nm": 0.384, "abbe_number": 20, "onset_of_direct_absorption_at_1_per_μm_eV": 3.28, "onset_above_band_gap_eV": 0.05, "onset_of_direct_absorption_at_10_per_μm_eV": 4.52, "direct_absorption_at_589_nm_per_μm": 0, "efficiency_of_an_ideal_solar_cell_0.5_μm_thick_by_direct_absorption_percent": 1.4}, "ground_state": {"method": "r²SCAN+rVV10", "program": "dft", "energy_above_hull_meV_per_atom": 224, "magnetic_order": "ferromagnetic", "kind_of_order_is_decided_in_this_method": false}, "notes_on_the_results": {"notes": ["Every transition is moved up by 1.40 eV, which makes the least direct gap 3.27 eV, as in HSE06. The band gap in HSE06 is 3.22 eV, and without phonons nothing is absorbed between the two.", "The transition across r²SCAN+rVV10's least direct gap, at Γ, is weak: its Kane energy 2|p|²/m is 0.03 eV, as a mean over polarisations. The first transition at that point whose mean Kane energy is 1 eV or more lies 1.53 eV higher.", "Some polarisation reaches 1 per μm at 3.27 eV, and at 4.24 eV all of them do, a spread of 0.97 eV. The first polarisation lies at 35° from c and the last at 36° from a, 74° apart. In between, the strongest absorption falls back to 0.07 per μm, at 3.66 eV.", "Up to 10 eV, the mean ε₂, smoothed by 0.1 eV, has peaks of 4.0 at 5.1 eV, 3.6 at 6.4 eV, 1.2 at 8.1 eV and 1.3 at 8.7 eV.", "The remaining notes are on the crystal's structure and ground state.", "Its volume ends 6% smaller than in the measured structure from which it began. The calculation leaves out thermal and zero-point expansion.", "The magnetic order is undecided, since the lowest states are too close to rank with confidence."]}, "run_times": {"this_property": ["HSE06 single point with band energies (51 atoms, 24 k-points, bands at 5 k-points, spin-polarised): 78 s on 32 vCPUs (AMD EPYC).", "r²SCAN+rVV10 single point with independent-particle optics (51 atoms, 96 k-points, 209 bands, k·p interpolation between the k-points, spin-polarised): 4.8 min on 16 vCPUs (AMD EPYC).", "r²SCAN+rVV10 single point with independent-particle optics (51 atoms, 96 k-points, 1 k-point for the optics, 66 empty bands, spin-polarised): 3.6 min on 16 vCPUs (AMD EPYC).", "Together these used 2.9 vCPU-hours."]}}